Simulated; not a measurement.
{"formula": "Ca3Mn2O6", "space_group": "I4/mmm", "property": "magnetic ordering temperature, exchange couplings and magnons", "method": {"name": "r²SCAN linear response, with a classical Monte Carlo", "program": "The DFT code and UppASD 6.0.2"}, "notes": ["The spins are turned slightly, with all the electrons free to relax, and the energy is mapped on E = −Σ J e·e over pairs of unit vectors, so a positive J favours parallel spins.", "The magnons are from linear spin-wave theory without anisotropy.", "The response leaves out the U with which the crystal was relaxed.", "The Curie–Weiss temperature is much rougher than an ordering temperature, and can have the wrong sign where couplings compete.", "A coupling's neighbours are the number of such pairs that an atom of its first site has, on average.", "With the same couplings, quantum spins S would have mean-field and Curie–Weiss temperatures (S + 1)/S times as large as these classical ones.", "An element's sites are numbered as they come in the structure.", "The remaining notes are on the crystal's structure and ground state.", "In our tests on oxides, the gap in r²SCAN with a U missed measured ones by 0.5 eV on average, and was about as often too wide as too narrow.", "r²SCAN+U can choose the wrong magnetic order, or give one to a crystal that really has none."], "caution": "Some of these results are doubtful; see the notes after them.", "structure": {"cell": {"a": 3.733, "c": 19.165}, "sites": [["Ca", "2a", 0, 0, 0], ["Ca", "4e", 0, 0, 0.1854], ["Mn", "4e", 0, 0, 0.4056], ["O", "4e", 0, 0, 0.3014], ["O", "8g", 0, 0.5, 0.0809]], "relaxed_in": "r²SCAN+U (U = 1.7 eV on Mn)", "starting_structure": "a calculated one from the Alexandria database"}, "values": {"neel_temperature_K": 175, "mean_field_temperature_K": 400, "curie_weiss_temperature_K": -429, "model_keeps_the_order": true, "magnon_bandwidth_meV": 56, "fastest_magnon_speed_km_per_s": 17, "slowest_magnon_speed_km_per_s": 0.85, "mean_spins_with_what_they_induce_μB": {"Mn": 3.76}, "chief_couplings": [{"pair": "Mn–Mn", "distance_Å": 3.62, "neighbours": 1, "spins": "opposed", "J_meV": -33.1}, {"pair": "Mn–Mn", "distance_Å": 3.73, "neighbours": 4, "spins": "opposed", "J_meV": -18.3}, {"pair": "Mn–Mn", "distance_Å": 5.2, "neighbours": 4, "spins": "parallel", "J_meV": 0.8}, {"pair": "Mn–Mn", "distance_Å": 5.28, "neighbours": 4, "spins": "parallel", "J_meV": -0.6}, {"pair": "Mn–Mn", "distance_Å": 6.52, "neighbours": 4, "spins": "half opposed", "J_meV": -0.27}, {"pair": "Mn–Mn", "distance_Å": 7.47, "neighbours": 4, "spins": "parallel", "J_meV": -1.0}]}, "ground_state": {"method": "r²SCAN+U", "program": "dft", "energy_above_hull_meV_per_atom": 62, "magnetic_order": "antiferromagnetic"}, "notes_on_the_results": {"notes": ["In this calculation it is an insulator. The moment on O1 (0.16 μB) counts as induced, and not as a spin. Induced moments are by Hirshfeld's partitioning.", "All of one atom's couplings add up to: Mn +103 meV. In such a sum each counts as positive where it favours this order. The model fades them out between 7 and 14 Å, and each sum is of the faded ones, though the chief couplings are given whole. In the model, parallel spins lie 107 meV per spin above this order, with the structure held.", "In the model this order is stable against every small turn, so no spiral, canting or other order lies lower.", "In one direction its order has next to no stiffness, since its layers or chains are hardly coupled or since couplings cancel, and a lone layer or chain of such spins never quite orders. So the Monte Carlo's figure is only an estimate: the temperature at which the order spreads across the finite sample that was simulated, or across one of its layers. Whether and where the real crystal orders would depend on its anisotropy and on quantum fluctuations, which are left out.", "The response is on a k-mesh of 100 points, with a smearing of 0.05 eV.", "For Cr, Mn, Fe and Ni, r²SCAN's couplings are usually too strong (judging by Alaei et al., arXiv:2504.15764). Classical spins order too low, which partly hides that in the temperature.", "The remaining notes are on the crystal's structure and ground state.", "Another structure of this formula, one built by analogy in space group R-3c, lies 52 meV per atom below the crystal."]}, "run_times": {"this_property": ["r²SCAN single point (22 atoms, 75 k-points, spin-polarised, light settings): 21 s on 4 vCPUs (AMD EPYC).", "r²SCAN single point with exchange couplings (22 atoms, 100 k-points, spin-polarised): 3.7 min on 16 vCPUs (Intel Xeon).", "UppASD, classical Heisenberg Monte Carlo temperature scan with the model's ground state and spin waves (4 spins and 346 couplings per cell, supercells of some thousands of spins): 4.3 min on 2 vCPUs (AMD EPYC).", "Together these used 69 vCPU-minutes."]}}